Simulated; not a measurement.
{"formula": "KCN", "space_group": "Pmmn", "property": "relaxed structure and ground state", "method": {"name": "optB88-vdW", "program": "VASP 6.6.1", "in_general": "The crystal is relaxed with density functional theory in VASP, a plane-wave PAW code, using optB88-vdW, a nonlocal van der Waals functional, with spin. DFT starts from a learned potential's guess (PET-MAD or PET-OMat) where that lies near the starting structure, and from the starting structure too where the guess goes far. A few collinear magnetic orders are tried wherever a moment survives, and the relaxation keeps the starting symmetry unless such an order lowers it. All this is at 0 K, for perfectly ordered crystals, without zero-point energy, spin–orbit coupling or a Hubbard U. VASP gives the energies, forces and stresses, and our own optimiser moves the atoms and the cell, with the stress corrected for the finite cutoff.", "caveats": ["At room temperature it is cubic, with its CN ions oriented at random. This is the ordered orthorhombic form that it takes when cold."]}, "values": {"volume_Å3_per_atom": 21.99, "density_g_per_cm3": 1.64, "formation_energy_eV_per_atom": -0.425, "band_gap_eV": 5.1, "least_direct_gap_eV": 5.37, "magnetic_order": "none"}, "structure": {"origin_choice": 2, "cell": {"a": 4.133, "b": 6.031, "c": 5.294}, "sites": [["K", "2a", 0.25, 0.25, 0.2234], ["C", "2b", 0.25, 0.75, 0.3637], ["N", "2b", 0.25, 0.75, 0.1416]], "relaxed_in": "optB88-vdW", "starting_structure": "a calculated one from the Materials Cloud three-dimensional crystals database, as copied in the data set Massive Atomic Diversity", "before_relaxation": {"space_group": "Pmmn", "origin_choice": 2, "cell": {"a": 4.145, "b": 6.061, "c": 5.267}, "sites": [["K", "2a", 0.25, 0.25, 0.2275], ["C", "2b", 0.25, 0.75, 0.3602], ["N", "2b", 0.25, 0.75, 0.1366]]}}, "notes_on_the_results": {"notes": ["Relaxed KCN: space group Pmmn, 6 atoms in the primitive cell, 21.99 Å³ per atom, 1.64 g/cm³", "Neighbours: K has 4 N (2 at 2.83 and 2 at 3.05 Å) and 4 C (2 at 3.01 and 2 at 3.11 Å). C has 1 N at 1.18 Å and 4 K (2 at 3.01 and 2 at 3.11 Å). N has 1 C at 1.18 Å and 4 K (2 at 2.83 and 2 at 3.05 Å).", "Formation energy: −0.425 eV per atom, from bcc K (space group Im-3m), graphite (space group P6_3/mmc) and N₂ molecules.", "Magnetism: no moments survive from a start with parallel spins.", "Band gap (optB88-vdW): 5.10 eV, indirect, from the zone-boundary point k = (0, 0, 0.5) to Γ. The least direct gap is 5.37 eV, at a point near k = (0, 0, 0.2). Here k is in the reciprocal axes of the conventional cell."]}, "run_times": {"this_calculation": ["VASP, optB88-vdW single point, 2 runs (6 atoms): 23 s (144 k-points) and 89 s (36 k-points, spin-polarised, light settings) on 16 vCPUs (AMD EPYC).", "The learned potential PET-OMat, finite-difference Hessian to precondition DFT's relaxation (6 atoms): 8 s on 4 vCPUs (AMD EPYC).", "VASP, optB88-vdW relaxation (6 atoms, 36 k-points, 4 steps): 2.2 min on 16 vCPUs (AMD EPYC).", "VASP, optB88-vdW single point with band energies (6 atoms, 72 k-points, bands at 147 k-points): 65 s on 16 vCPUs (AMD EPYC).", "Together these used 82 vCPU-minutes."]}}